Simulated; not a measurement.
{"formula": "MgSiO3", "space_group": "C2/c", "property": "point defect", "of": {"defect": "Ce on Mg's site", "site": ["Mg", "4e", 0, 0.7378, 0.25]}, "method": {"name": "r²SCAN supercell at one k-point, searched from several starting structures in PBEsol, relaxed in VASP, given its energies by single points in our DFT code, corrected for its size, and set against HSE06's band edges", "program": "VASP 6.6.1 for the supercells' structures, with our DFT code for their energies, our DFT code for the band edges and the permittivity, and pydefect 0.10.1 for the correction", "known_error": "Levels of a 4f shell weren't checked against measurement, but in r²SCAN Eu's lay 1.1 and 2.9 eV nearer the valence band, in two crystals, than an empirical model of spectra puts them; formation energies were 0.5 eV off for Schottky and Frenkel pairs, nearly all in halides, and a like calculation of neutral oxygen vacancies was 0.8 eV off. All those tests but the oxygen vacancies' had VASP's energies for the supercells, and not our DFT code's. The cells weren't relaxed again in our DFT code, which would usually change the energies only slightly. A capture's relaxation and emission peak are more sensitive to that."}, "notes": ["Those differ slightly, which adds to the error of any difference between the runs, and can by itself fail a check.", "Where Ce has a partly filled d or f shell, its levels are less sure, since r²SCAN misplaces such a shell. Spin–orbit coupling is left out, though it is strong in the f shell of Ce. No run was made at a negative charge, since the search stops where PBEsol shows no level of the defect's own for more electrons, so such a state isn't ruled out.", "The remaining notes are on the crystal's structure and ground state.", "The gap in r²SCAN is typically 20 to 30% too narrow, by our tests."], "caution": "Some of these results are doubtful; see the notes after them.", "structure": {"cell": {"a": 10.064, "b": 8.719, "c": 5.309, "beta": 112.5}, "sites": [["Mg", "4e", 0, 0.0976, 0.25], ["Mg", "4e", 0, 0.7378, 0.25], ["Si", "8f", 0.2081, 0.4097, 0.2039], ["O", "8f", 0.1183, 0.0931, 0.6647], ["O", "8f", 0.1222, 0.2521, 0.1579], ["O", "8f", 0.1513, 0.4709, 0.8827]], "relaxed_in": "r²SCAN", "starting_structure": "a calculated one from the Materials Project"}, "values": {"host_band_gap_eV": 6.58, "stable_charges": [2, 1, 0], "further_charges_may_be_stable": true, "transition_levels": [{"charges": "+2/+1", "above_valence_band_eV": 2.02, "below_conduction_band_eV": 4.56}, {"charges": "+1/0", "above_valence_band_eV": 6.22, "below_conduction_band_eV": 0.36}], "formation_energy_with_fermi_level_at_valence_band_top_eV": {"+2": -4.45, "+1": -2.43, "0": 3.79}, "formation_energy_with_fermi_level_in_mid_gap_eV": 0.86, "growth_for_these_energies": {"favours_the_defect": "most", "chemical_potentials_from_elements_at_0_K_eV": {"Ce": -3.08, "Mg": -1.71}, "in_equilibrium_with": ["elemental Si", "solid SiO₂ from the Materials Project", "solid Mg₂SiO₄ from the Materials Project", "solid Ce₂Si₂O₇"]}, "unpaired_electrons": {"+2": 0, "+1": 1, "0": 2}, "capture_of_a_carrier": {"charge_before": 2, "captures": "electron", "zero_phonon_line_eV": 4.56, "relaxation_energy_eV": 1.0, "mean_phonon_energy_meV": 88, "huang_rhys_factor": 11.4, "classical_barrier_to_nonradiative_capture_eV": 3.16, "emission_peak_if_radiative_eV": 3.56, "emission_width_at_300_K_eV": 0.72}}, "ground_state": {"method": "r²SCAN", "program": "our DFT code", "energy_above_hull_meV_per_atom": 7, "magnetic_order": "none"}, "notes_on_the_results": {"notes": ["Charges from +2 to 0 were calculated, in a supercell of 80 atoms whose images lie 10.1 Å apart. There, at one mean-value k-point, away from Γ, VASP relaxed 14 defect structures with PBEsol, and then, with r²SCAN, the best at each charge that the defect held. A relaxation stops, often at its first step in the second functional, once it is predicted to gain under 4 meV more in the first or 8 meV in the second, and that gain is counted. One that runs out of steps may have up to 50 meV left. The size correction (after Kumagai and Oba) uses a static permittivity of 6.0 to 7.0 by axis. Of two sites it is on the one that is lowest at a charge of +2, by 0.14 eV in PBEsol. Its other charges were started only there, and on another site its levels may differ.", "Aligned by the mean electrostatic potential, HSE06's valence-band top lies 0.87 eV below r²SCAN's, and its conduction-band bottom 0.24 eV above r²SCAN's, whose gap is 5.47 eV with the supercell's settings. Unless it is said below, a deep level stays put while those edges move, so its depth changes by that edge's shift.", "The formation energies and levels are from single points in our DFT code with r²SCAN, at the same k-point, on the structures that VASP relaxed: the perfect cell's and the defect's at charges of +2, +1 and 0. The elements' energies are our DFT code's too, as the chemical potentials are. The structures, the spins, the orbitals that decide which states count and the relaxation that follows a capture are VASP's. So are r²SCAN's own gap and band edges above.", "At a charge of +2, it has 6 O at 2.18 to 2.37 Å, where Mg had 6 O at 2.04 to 2.30 Å, and lies 0.3 Å off the site. At a charge of +1, with one unpaired electron and 97% of the atoms' spin on one Ce, it has 6 O at 2.29 to 2.42 Å, where Mg had 6 O at 2.04 to 2.30 Å, and lies 0.3 Å off the site. At a charge of 0, with two unpaired electrons and 89% of the atoms' spin on one Ce, it has 6 O at 2.35 to 2.47 Å, where Mg had 6 O at 2.04 to 2.30 Å.", "At a charge of +2 the defect can capture an electron from the conduction-band bottom, which frees 4.56 eV. The atoms then move, by 1.3 amu^½ Å in mass-weighted distance, and give 1.00 eV to phonons, so the emission peaks at 3.56 eV. Of that relaxation, 0.44 eV is the correction for the cell's size, mostly for the ions' polarisation beyond it. The motion and its forces are only those within the cell. By the forces that set off that motion, the phonons' mean energy is 88 meV, and so the Huang–Rhys factor is 11. That makes the band 0.70 eV wide at half its height in the cold, and 0.72 eV at 300 K. The two states' parabolas cross 3.2 eV up, which is the classical barrier to capture without light. Any error in HSE06's gap passes into these energies. Stiff modes rule the phonons' mean energy, so the Huang–Rhys factor is a lower bound. This isn't the light of a transition within Ce's own d or f shells, which wasn't calculated. In our tests in GaN, this method's emission peaks were 0.15 to 0.9 eV too low.", "O₂ is taken as no richer than at 1000 K and 1 bar, and all else is at 0 K. With the Fermi level less than 2.43 eV above the valence-band top its energy is below zero, so it would form until it had pushed the Fermi level back.", "The size correction reaches 1.8 eV, so the energy at a charge of +2 is less sure. Each charge's spin was chosen at a k-point that splits degenerate levels, and in PBEsol unless another came close there, so a higher one may be the true one. Only the nearest neighbours are listed, so longer bonds may be left out. HSE06 often makes so wide a gap too narrow, by a few tenths of an eV or, in the widest, by over 2 eV, so levels may lie further from one edge or both than is given, and one just inside the true gap may be missed. The edges' error also passes into the formation energies of charged states, and of those with a shallow or localised carrier.", "The remaining notes are on the crystal's structure and ground state.", "The crystal lies 7 meV per atom above another structure of this formula, a measured one (COD 1548551) in space group P2_1/c."]}, "run_times": {"this_property": ["Our DFT code, r²SCAN single point (20 atoms, 45 k-points): 10 s on 4 vCPUs (AMD EPYC 7R43).", "Our DFT code, HSE06 single point with band energies (20 atoms, 30 k-points, bands at 1 k-point): 41 s on 16 vCPUs (AMD EPYC).", "Our DFT code, r²SCAN single point with band energies (20 atoms, 100 k-points, bands at 4 k-points): 12 s on 4 vCPUs (AMD EPYC).", "Our DFT code, r²SCAN DFPT Γ-point phonons, permittivity and Born charges with their ground state (20 atoms, 45 k-points, further k-points of its own for the field's response): 2.0 min on 4 vCPUs (Intel Xeon Platinum 8488C).", "pydefect, finite-size charge corrections, 12 runs: 2 to 3 s each on 4 vCPUs (AMD EPYC), summing to 34 s.", "Our DFT code, r²SCAN single point, 4 runs (80 atoms, 1 k-point): from 26 s to 7.4 min (spin-polarised, charged cell) on 4 vCPUs (Intel Xeon), summing to 11 min.", "Its runs, timed or not, include those on the perfect crystal, and any on an element, but not those behind its hull of competing phases."]}}